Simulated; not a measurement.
{"material": "amorphous Ta₀.₇Ti₀.₃O₂.₃₅ on monolayer MoS₂", "family": "amorphous insulators on monolayer channels", "design": {"channel": "MoS2", "host": "Ta", "guest": "Ti", "share": 0.3, "nitrogen": 0}, "what": "one periodic stack of amorphous Ta₀.₇Ti₀.₃O₂.₃₅ and monolayer MoS₂, with two interfaces", "formula": "Mo12Ta24Ti10H8O84S24", "method": "A stack is periodic, with one perfect trigonal prismatic sheet of 12 formula units between the two faces of a film of the insulator. The film was melted and quenched alone by the learned potential PET-MAD, with every mass set to 25 u, and four hydrogens on each face, which extra anions balance (two H₂O in an oxide). Restraints kept it within 21 Å, the anions apart, and each hydrogen on an anion near its face. That potential, with D3's dispersion, laid the sheet on the film and set the stack's height. Then r²SCAN+rVV10 relaxed its atoms for up to about eight steps at Γ, and r²SCAN at one other k-point lined up the sheet and the film's middle by the potentials at their atoms. The insulator's edges are medians over 6 cells of the glass alone, which PET-MAD quenched and r²SCAN relaxed. They are from PBE0 with 1/ε∞ of exact exchange, in one snapshot of PET-MAD's zero-point and 300 K vibrations. The sheet is cut from the 2H crystal, as r²SCAN+rVV10 relaxes that. Its edges are the free sheet's in HSE06, each moved as spin–orbit coupling moves r²SCAN's. The code is our DFT code, but for the crystal, the spin–orbit shifts and the glass's ε∞, which are VASP's.", "check_against_measurements": {"summary": "This method failed its check, against 20 barriers for holes by photoemission on MoS₂ and WS₂ of one or more layers. A change of insulator was 1.31 eV off (root mean square), where 0.5 was allowed and predicting no change gives 1.28. The values were 1.0 eV off, and the worst, one each of TiO₂ and ZnO, 2.5 eV. Three changes of channel on silica were 0.95 eV off, against 0.57. Six conduction edges by internal photoemission were from 0.4 eV too low to 1.4 eV too high. These figures are from before hydrogen was tethered to the anions in the melt. The channel's gap, which the barrier for electrons subtracts, is unchecked, as are the density, the permittivity and the bonds.", "properties": {}}, "caveats": ["The barriers rest on the dipoles of the film's faces, which the potential and the assumed amount of hydrogen set, and the standard errors leave that out. The potential feels no long-range field, and nothing keeps a film unpolarised. So a stack's barriers are for the film's middle, between faces whose own can differ by 2 eV. An insulator that is grown on a sheet may meet it quite differently, and its screening of the sheet's gap isn't included.", "A stack has a gap if r²SCAN gives it over 0.3 eV at its one k-point. The others are averaged in, and the mean is unsound if they are the majority.", "By our own rule, a cell is partly crystallised if its cations' strongest Bragg peak is over half a perfect crystal's. Glassy ones have 0.15 to 0.4 of it, and some lie between.", "The hybrid's gaps of these glasses can miss those of real films by about 2 eV either way. Silica's is 9.9 eV against a measured 8.9 (Afanas'ev and Stesmans, 2000).", "The quick quench leaves defects in some films, such as molecules of water, or silicon with under four anions."], "this_stack": {"electron_barrier_ev": 0.784, "hole_barrier_ev": 2.322, "r2scan_gap_at_one_k_point_ev": 1.987}, "mean_of_all_stacks": {"electron_barrier_ev": 0.908, "hole_barrier_ev": 2.202, "percent_with_a_gap": 100.0}, "partly_crystallised": false, "strongest_bragg_peak_of_the_cations": 0.311, "closest_pair_across_without_hydrogen": {"atoms": "S–O", "angstrom": 2.96}, "hydrogens_on_no_anion": 0, "quench_ps": 14.4, "structure_from_learned_potential": {"lattice_angstrom": [[11.0, 0.0, 0.0], [-5.5, 9.526, 0.0], [0.0, 0.0, 25.721]], "sites_fractional": [["Mo", 0.1692, 0.6555, 0.0566], ["S", 0.8362, 0.3226, 0.997], ["S", 0.8365, 0.3223, 0.1181], ["Mo", 0.3352, 0.9884, 0.0567], ["S", 0.0015, 0.6543, 0.9964], ["S", 0.004, 0.6565, 0.1171], ["Mo", 0.1683, 0.1558, 0.0567], ["S", 0.8339, 0.8216, 0.9966], ["S", 0.837, 0.8237, 0.1174], ["Mo", 0.335, 0.4889, 0.0578], ["S", 0.0017, 0.1557, 0.9967], ["S", 0.0023, 0.1555, 0.1174], ["Mo", 0.5016, 0.8228, 0.0576], ["S", 0.1692, 0.4883, 0.9967], ["S", 0.1681, 0.4896, 0.1178], ["Mo", 0.5031, 0.3222, 0.0577], ["S", 0.1687, 0.9894, 0.996], ["S", 0.1675, 0.9893, 0.1164], ["Mo", 0.6693, 0.6558, 0.0578], ["S", 0.337, 0.3235, 0.9971], ["S", 0.3348, 0.3213, 0.1177], ["Mo", 0.8352, 0.9889, 0.0571], ["S", 0.5015, 0.6563, 0.9981], ["S", 0.5021, 0.6565, 0.1182], ["Mo", 0.6695, 0.1556, 0.0574], ["S", 0.336, 0.8221, 0.9963], ["S", 0.3344, 0.8219, 0.1171], ["Mo", 0.8366, 0.4885, 0.0577], ["S", 0.5033, 0.1566, 0.9966], ["S", 0.5017, 0.1547, 0.1176], ["Mo", 0.0017, 0.8218, 0.0565], ["S", 0.6705, 0.4885, 0.9981], ["S", 0.6702, 0.4894, 0.1184], ["Mo", 0.0022, 0.322, 0.0573], ["S", 0.6683, 0.9886, 0.9969], ["S", 0.6691, 0.9892, 0.1178], ["O", 0.1675, 0.9895, 0.2943], ["Ti", 0.3229, 0.833, 0.6783], ["Ta", 0.219, 0.253, 0.4291], ["O", 0.4472, 0.9161, 0.8518], ["O", 0.4739, 0.6711, 0.721], ["O", 0.5743, 0.2438, 0.5425], ["O", 0.5627, 0.4814, 0.7347], ["O", 0.415, 0.7365, 0.3798], ["O", 0.8768, 0.9737, 0.8086], ["O", 0.3118, 0.8271, 0.7505], ["Ti", 0.4494, 0.7904, 0.5158], ["O", 0.7814, 0.4597, 0.8106], ["Ta", 0.965, 0.322, 0.604], ["O", 0.4431, 0.1028, 0.4577], ["O", 0.9558, 0.3678, 0.6743], ["Ta", 0.5795, 0.3092, 0.8035], ["Ti", 0.0574, 0.0076, 0.3418], ["O", 0.968, 0.098, 0.3071], ["O", 0.7557, 0.7466, 0.7099], ["Ta", 0.1457, 0.9031, 0.5825], ["Ta", 0.1906, 0.2647, 0.6846], ["Ta", 0.6974, 0.1752, 0.538], ["O", 0.4488, 0.6365, 0.551], ["O", 0.7724, 0.2819, 0.4727], ["Ti", 0.5415, 0.9046, 0.3536], ["O", 0.5757, 0.9834, 0.5322], ["O", 0.2343, 0.6437, 0.6674], ["Ta", 0.7346, 0.3611, 0.3003], ["O", 0.2727, 0.3812, 0.7466], ["Ti", 0.1563, 0.8522, 0.2516], ["Ta", 0.6496, 0.8328, 0.6756], ["Ta", 0.443, 0.5392, 0.7703], ["O", 0.4238, 0.3079, 0.44], ["O", 0.6695, 0.5955, 0.4918], ["O", 0.005, 0.6991, 0.3117], ["O", 0.7208, 0.9832, 0.3859], ["O", 0.1042, 0.6301, 0.3832], ["O", 0.987, 0.7923, 0.2194], ["O", 0.1358, 0.7113, 0.8494], ["Ti", 0.842, 0.7219, 0.2661], ["O", 0.1833, 0.8596, 0.6477], ["O", 0.2629, 0.1554, 0.3712], ["O", 0.7573, 0.2282, 0.607], ["Ta", 0.8741, 0.1456, 0.3563], ["O", 0.2866, 0.1701, 0.6724], ["Ta", 0.3527, 0.6113, 0.6224], ["O", 0.6106, 0.5963, 0.9032], ["Ta", 0.1303, 0.6015, 0.5323], ["Ta", 0.7338, 0.7855, 0.467], ["O", 0.21, 0.5127, 0.335], ["O", 0.3074, 0.9718, 0.2124], ["O", 0.9595, 0.3242, 0.3898], ["O", 0.0663, 0.2306, 0.6261], ["O", 0.4099, 0.189, 0.764], ["O", 0.208, 0.1855, 0.4959], ["O", 0.2655, 0.4379, 0.4273], ["Ta", 0.4745, 0.1991, 0.6947], ["Ta", 0.8101, 0.7884, 0.7899], ["O", 0.3133, 0.4379, 0.6486], ["O", 0.3481, 0.6176, 0.8193], ["Ta", 0.6882, 0.547, 0.6731], ["Ta", 0.9597, 0.6318, 0.8108], ["O", 0.4554, 0.3907, 0.5475], ["Ti", 0.873, 0.3934, 0.7316], ["O", 0.8308, 0.5261, 0.6973], ["O", 0.7447, 0.5847, 0.6003], ["O", 0.0796, 0.4863, 0.47], ["O", 0.8684, 0.2524, 0.7751], ["Ta", 0.3107, 0.7635, 0.817], ["Ta", 0.906, 0.4328, 0.433], ["Ti", 0.8711, 0.0981, 0.76], ["O", 0.855, 0.7121, 0.8491], ["O", 0.6222, 0.2506, 0.2434], ["O", 0.571, 0.8793, 0.2883], ["O", 0.7078, 0.7581, 0.2389], ["O", 0.9486, 0.4581, 0.5585], ["O", 0.5662, 0.3561, 0.65], ["O", 0.9272, 0.6133, 0.4511], ["O", 0.7542, 0.1921, 0.3211], ["O", 0.4814, 0.8215, 0.6453], ["O", 0.7432, 0.5287, 0.276], ["O", 0.5752, 0.2915, 0.3503], ["O", 0.2928, 0.7105, 0.4752], ["O", 0.9316, 0.4286, 0.2768], ["O", 0.5651, 0.185, 0.8499], ["O", 0.9646, 0.7573, 0.7622], ["O", 0.1711, 0.4839, 0.5802], ["O", 0.5686, 0.7905, 0.4631], ["O", 0.8855, 0.1625, 0.5473], ["Ta", 0.9416, 0.7079, 0.3852], ["O", 0.8312, 0.4703, 0.3696], ["O", 0.7201, 0.7959, 0.5468], ["O", 0.013, 0.9578, 0.5847], ["O", 0.2047, 0.7092, 0.2586], ["O", 0.6222, 0.6967, 0.8051], ["Ti", 0.8693, 0.9809, 0.5588], ["O", 0.4872, 0.4152, 0.8306], ["O", 0.6555, 0.2753, 0.7357], ["O", 0.7753, 0.9464, 0.6257], ["Ta", 0.4316, 0.1522, 0.3885], ["O", 0.3042, 0.7426, 0.5706], ["O", 0.4523, 0.0329, 0.6711], ["O", 0.8916, 0.8336, 0.3245], ["O", 0.5659, 0.6404, 0.634], ["Ta", 0.4067, 0.2213, 0.5099], ["O", 0.4433, 0.0029, 0.3585], ["O", 0.8883, 0.9597, 0.4862], ["O", 0.0756, 0.7436, 0.541], ["O", 0.0232, 0.5375, 0.7656], ["O", 0.0233, 0.1393, 0.7229], ["O", 0.3022, 0.0513, 0.5532], ["O", 0.0361, 0.1327, 0.4001], ["O", 0.0747, 0.8907, 0.3974], ["O", 0.705, 0.9689, 0.7283], ["Ta", 0.6002, 0.5802, 0.5592], ["Ta", 0.0918, 0.5747, 0.3074], ["Ti", 0.252, 0.5921, 0.4028], ["O", 0.7816, 0.7222, 0.4064], ["H", 0.5947, 0.1529, 0.2401], ["H", 0.6187, 0.8352, 0.2706], ["H", 0.3402, 0.071, 0.2137], ["H", 0.6565, 0.7205, 0.207], ["H", 0.4967, 0.0244, 0.8525], ["H", 0.5274, 0.4738, 0.8629], ["H", 0.5833, 0.6611, 0.8897], ["H", 0.7065, 0.6352, 0.8896]]}, "structure_after_r2scan": {"lattice_angstrom": [[11.0, 0.0, 0.0], [-5.5, 9.526, 0.0], [0.0, 0.0, 25.721]], "sites_fractional": [["Mo", 0.1333, 0.6067, 0.0508], ["S", 0.8002, 0.2738, 0.9902], ["S", 0.7999, 0.2735, 0.1119], ["Mo", 0.2997, 0.9402, 0.0507], ["S", 0.9664, 0.6067, 0.9902], ["S", 0.9671, 0.6069, 0.1117], ["Mo", 0.133, 0.107, 0.0507], ["S", 0.8003, 0.7744, 0.9911], ["S", 0.8003, 0.7736, 0.1121], ["Mo", 0.2995, 0.44, 0.0515], ["S", 0.9659, 0.1068, 0.9903], ["S", 0.9672, 0.1073, 0.1119], ["Mo", 0.4663, 0.7737, 0.0514], ["S", 0.1334, 0.4399, 0.9904], ["S", 0.1328, 0.4404, 0.112], ["Mo", 0.4668, 0.2738, 0.0509], ["S", 0.1328, 0.94, 0.9899], ["S", 0.1327, 0.9406, 0.1109], ["Mo", 0.6332, 0.6069, 0.0513], ["S", 0.3002, 0.2744, 0.9903], ["S", 0.2997, 0.2726, 0.1117], ["Mo", 0.8001, 0.9406, 0.0514], ["S", 0.4655, 0.6068, 0.9912], ["S", 0.4665, 0.6071, 0.1122], ["Mo", 0.6336, 0.1072, 0.0509], ["S", 0.3003, 0.7734, 0.9901], ["S", 0.2992, 0.7734, 0.1114], ["Mo", 0.8, 0.4401, 0.0512], ["S", 0.4669, 0.1072, 0.99], ["S", 0.4668, 0.1072, 0.1111], ["Mo", 0.9667, 0.7736, 0.051], ["S", 0.6338, 0.4405, 0.9906], ["S", 0.6334, 0.4401, 0.112], ["Mo", 0.9665, 0.2736, 0.0511], ["S", 0.6334, 0.9399, 0.9905], ["S", 0.6333, 0.9408, 0.112], ["O", 0.1933, 0.9789, 0.2961], ["Ti", 0.3287, 0.8615, 0.6822], ["Ta", 0.242, 0.2546, 0.4315], ["O", 0.4569, 0.9323, 0.8565], ["O", 0.4825, 0.6948, 0.7184], ["O", 0.5883, 0.278, 0.5502], ["O", 0.5707, 0.5053, 0.7276], ["O", 0.4265, 0.7027, 0.3828], ["O", 0.8922, 0.0027, 0.8019], ["O", 0.326, 0.851, 0.7541], ["Ti", 0.447, 0.8291, 0.5138], ["O", 0.7874, 0.4866, 0.813], ["Ta", 0.9817, 0.3474, 0.5979], ["O", 0.4375, 0.0953, 0.4732], ["O", 0.9901, 0.4021, 0.669], ["Ta", 0.5906, 0.3309, 0.8019], ["Ti", 0.0916, 0.0167, 0.3423], ["O", 0.0061, 0.1102, 0.311], ["O", 0.7623, 0.7695, 0.7031], ["Ta", 0.1505, 0.9142, 0.5874], ["Ta", 0.1966, 0.2948, 0.6794], ["Ta", 0.6991, 0.1944, 0.544], ["O", 0.4448, 0.675, 0.5465], ["O", 0.7479, 0.2652, 0.4731], ["Ti", 0.5549, 0.8841, 0.3776], ["O", 0.5714, 0.0049, 0.5449], ["O", 0.2381, 0.6734, 0.6675], ["Ta", 0.7457, 0.3524, 0.3116], ["O", 0.2805, 0.4053, 0.7418], ["Ti", 0.157, 0.837, 0.2519], ["Ta", 0.6511, 0.8533, 0.6728], ["Ta", 0.4536, 0.5604, 0.7669], ["O", 0.4437, 0.3082, 0.447], ["O", 0.6293, 0.636, 0.481], ["O", 0.0032, 0.6922, 0.3196], ["O", 0.7617, 0.959, 0.3966], ["O", 0.1455, 0.6661, 0.3836], ["O", 0.9745, 0.7681, 0.2282], ["O", 0.1416, 0.7236, 0.8465], ["Ti", 0.8482, 0.7137, 0.2807], ["O", 0.181, 0.8794, 0.6552], ["O", 0.2977, 0.1623, 0.3733], ["O", 0.7779, 0.2624, 0.6106], ["Ta", 0.8974, 0.1328, 0.3637], ["O", 0.2981, 0.206, 0.6698], ["Ta", 0.3517, 0.6461, 0.6192], ["O", 0.6292, 0.6187, 0.8979], ["Ta", 0.126, 0.6314, 0.5239], ["Ta", 0.7541, 0.8385, 0.4618], ["O", 0.179, 0.4791, 0.3443], ["O", 0.2912, 0.9446, 0.2056], ["O", 0.9575, 0.2807, 0.4126], ["O", 0.0771, 0.2498, 0.6155], ["O", 0.4196, 0.2172, 0.762], ["O", 0.2202, 0.1992, 0.5007], ["O", 0.2853, 0.4364, 0.4289], ["Ta", 0.4841, 0.2307, 0.693], ["Ta", 0.8245, 0.8161, 0.7839], ["O", 0.3091, 0.47, 0.6435], ["O", 0.363, 0.6373, 0.8176], ["Ta", 0.697, 0.5722, 0.665], ["Ta", 0.9653, 0.6533, 0.809], ["O", 0.4601, 0.4193, 0.5477], ["Ti", 0.8876, 0.4191, 0.7222], ["O", 0.8396, 0.5473, 0.6865], ["O", 0.7421, 0.6154, 0.5917], ["O", 0.1092, 0.4943, 0.4671], ["O", 0.8754, 0.2774, 0.7671], ["Ta", 0.3232, 0.7819, 0.8197], ["Ta", 0.9152, 0.4122, 0.4444], ["Ti", 0.8772, 0.1217, 0.754], ["O", 0.8749, 0.7502, 0.8448], ["O", 0.623, 0.2315, 0.2595], ["O", 0.6016, 0.888, 0.3107], ["O", 0.7109, 0.7522, 0.2576], ["O", 0.9432, 0.4538, 0.5398], ["O", 0.5749, 0.3816, 0.6448], ["O", 0.9607, 0.6102, 0.4573], ["O", 0.7876, 0.1917, 0.331], ["O", 0.4819, 0.8497, 0.6445], ["O", 0.7415, 0.5185, 0.2955], ["O", 0.611, 0.2822, 0.3711], ["O", 0.2863, 0.7374, 0.4736], ["O", 0.9286, 0.4258, 0.2774], ["O", 0.5739, 0.2033, 0.8468], ["O", 0.9668, 0.7699, 0.7564], ["O", 0.1672, 0.5238, 0.5774], ["O", 0.5751, 0.8549, 0.4595], ["O", 0.8848, 0.18, 0.546], ["Ta", 0.9877, 0.7283, 0.3949], ["O", 0.8847, 0.4588, 0.375], ["O", 0.728, 0.8333, 0.5404], ["O", 0.0202, 0.9716, 0.5895], ["O", 0.2013, 0.6945, 0.2647], ["O", 0.6377, 0.721, 0.7993], ["Ti", 0.886, 0.0082, 0.5603], ["O", 0.5001, 0.4431, 0.8259], ["O", 0.6668, 0.3066, 0.7325], ["O", 0.7793, 0.9676, 0.6235], ["Ta", 0.4499, 0.1436, 0.4018], ["O", 0.2937, 0.7781, 0.5679], ["O", 0.4561, 0.0601, 0.672], ["O", 0.9217, 0.8466, 0.3359], ["O", 0.5624, 0.6688, 0.6274], ["Ta", 0.4142, 0.2354, 0.519], ["O", 0.4647, 0.9884, 0.3796], ["O", 0.9168, 0.9936, 0.4886], ["O", 0.0598, 0.7576, 0.5431], ["O", 0.0228, 0.5589, 0.7601], ["O", 0.0249, 0.1635, 0.7135], ["O", 0.311, 0.0711, 0.5641], ["O", 0.0638, 0.1215, 0.4028], ["O", 0.1269, 0.9048, 0.4035], ["O", 0.7078, 0.9914, 0.7251], ["Ta", 0.5936, 0.6129, 0.5518], ["Ta", 0.0839, 0.5647, 0.314], ["Ti", 0.2521, 0.5822, 0.4058], ["O", 0.8392, 0.7549, 0.4239], ["H", 0.6034, 0.1378, 0.2516], ["H", 0.6359, 0.8337, 0.2907], ["H", 0.3381, 0.0459, 0.2062], ["H", 0.6778, 0.7354, 0.2221], ["H", 0.5053, 0.0395, 0.8548], ["H", 0.5462, 0.5039, 0.8578], ["H", 0.5989, 0.6852, 0.8899], ["H", 0.7267, 0.6655, 0.8851]]}, "definitions": "The barrier for holes is the channel's valence edge less the insulator's, and that for electrons is the insulator's conduction edge less the channel's. By our own rule, the glass's valence edge passes over one filled level for every 20 anions, which in oxides usually puts it 0.2 to 0.7 eV under the highest, and with nitrogen can put it further. Its conduction edge passes over up to as many empty levels that are spread over fewer than ten atoms.", "run_times": ["r²SCAN and HSE06 on the channel in our DFT code, 2 runs (3 to 12 atoms): 8 to 30 s each on 16 vCPUs (AMD EPYC, Intel Xeon).", "melt, quench and vibrations of the glass with PET-MAD, 6 runs (97 atoms): 1,392 to 2,177 s each on 4 vCPUs (AMD EPYC).", "r²SCAN relaxation of the glass in our DFT code, 6 runs (97 atoms): 193 to 1,051 s each on 16 vCPUs (AMD EPYC, Intel Xeon).", "levels of the glass in our DFT code, once with HSE06 and twice with dielectric-dependent PBE0, 6 runs (97 atoms): 262 to 552 s each on 16 vCPUs (AMD EPYC, Intel Xeon).", "melt and quench of the film with PET-MAD, 16 runs (126 atoms): 960 to 2,723 s each on 4 vCPUs (AMD EPYC, Intel Xeon).", "relaxation of the sheet on the film with PET-MAD and D3, 16 runs (162 atoms): 347 to 624 s each on 4 vCPUs (AMD EPYC).", "r²SCAN+rVV10 relaxation of the stack in our DFT code, 16 runs (162 atoms): 69 to 230 s each on 16 vCPUs (AMD EPYC, Intel Xeon)."]}